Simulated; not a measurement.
{"formula": "La2SiO4Se", "space_group": "Pbcm", "property": "point defect", "of": {"defect": "N on O's site", "site": ["O", "8e", 0.4529, 0.2313, 0.6154]}, "method": {"name": "DD-RSH-CAM supercell at one k-point, with the atoms held where r²SCAN left them after a search in PBEsol, and corrected for its size", "program": "VASP 6.6.1, with our DFT code for the band gap and the permittivities, and pydefect 0.10.1 for the correction", "known_error": "Four deep acceptors' levels were 0.4 to 1.2 eV deeper than measured."}, "notes": ["VASP then ran DD-RSH-CAM on four of the defect's structures and on the perfect cell, with the atoms held. Those are the states that were stable in r²SCAN or might become so, and the hybrid hasn't tested any other charge. The valence-band top is the perfect cell's highest level, moved by r²SCAN's step from its k-point to the true top, and the gap of 4.4 eV is DD-RSH-CAM's by our DFT code. DD-RSH-CAM's share of exact exchange falls from 100% at short range to 21% at long range, which is the inverse of the crystal's electronic permittivity, and is half way between at 0.4 Å.", "Only the nearest neighbours are listed, so longer bonds may be left out.", "In our tests on nine oxides of Zn, Cd or main-group metals, DD-RSH-CAM's gap was always wider than the measured one, by 0.7 eV on average. So this gap may be too wide, and levels may lie nearer one edge or both than is given.", "The remaining notes are on the crystal's structure and ground state.", "The gap in r²SCAN is typically 20 to 30% too narrow, by our tests."], "caution": "Some of these results are doubtful; see the notes after them.", "values": {"host_band_gap_eV": 4.41, "stable_charges": [1, -1], "transition_levels": [{"charges": "+1/-1", "above_valence_band_eV": 0.98, "below_conduction_band_eV": 3.43}]}, "structure": {"cell": {"a": 6.303, "b": 7.346, "c": 11.221}, "sites": [["La", "4c", 0.1067, 0.25, 0], ["La", "4d", 0.3754, 0.5381, 0.25], ["Si", "4c", 0.6114, 0.25, 0], ["O", "8e", 0.2341, 0.5789, 0.0325], ["O", "8e", 0.4529, 0.2313, 0.6154], ["Se", "4d", 0.0803, 0.8989, 0.25]], "relaxed_in": "r²SCAN", "starting_structure": "a calculated one from the Materials Project"}, "ground_state": {"method": "r²SCAN", "program": "our DFT code", "energy_above_hull_meV_per_atom": 0, "magnetic_order": "none"}, "notes_on_the_results": {"notes": ["Charges from +1 to −1 were calculated, in a supercell of 64 atoms whose images lie 9.7 Å apart. There, at one mean-value k-point, away from Γ, VASP relaxed ten defect structures with PBEsol, and then, with r²SCAN, the best at each charge that the defect held. A relaxation stops, often at its first step in the second functional, once it is predicted to gain under 4 meV more in the first or 8 meV in the second, and that gain is counted. One that runs out of steps may have up to 50 meV left. The size correction (after Kumagai and Oba) uses a static permittivity of 16 to 32 by axis. Of two sites it is on the one that is lowest at a charge of −1, by 0.08 eV in PBEsol. Its other charges were started only there, and on another site its levels may differ.", "As the Fermi level rises through the gap, the defect's charge goes from +1 to −1. (+1/−1) lies 0.98 eV above the valence-band top and 3.43 eV below the conduction-band bottom. It takes more than one electron at once (negative U), and there the charge 0 lies 0.23 eV higher.", "Counting from the valence-band top, the study from r²SCAN's energies, in HSE06's gap of 3.8 eV, has (+1/0) unsettled at 0.36 eV; (0/−1) at 0.63 eV. That puts (0/−1) 3.13 eV below HSE06's conduction-band bottom. That study's energy at a charge of 0 isn't plain r²SCAN's, whose self-interaction tends to spread a carrier. The trapped hole's energy is taken from its orbital, as calculated in the same structure without that carrier.", "At a charge of −1, it has 1 Si at 1.68 Å and 3 La at 2.42 Å, where O had 1 Si at 1.64 Å and 3 La at 2.51 to 2.54 Å. At a charge of +1, it has 1 Si at 1.69 Å and 3 La at 2.38 to 2.50 Å, where O had 1 Si at 1.64 Å and 3 La at 2.51 to 2.54 Å, and one Se atom has moved 0.9 Å off its site, and two Se have formed a bond of 2.39 Å.", "With self-interaction taken out, the study in r²SCAN traps a hole 0.63 eV from the valence-band top, at a charge of 0. Methods can differ by half an eV or more on such a carrier, even on one structure.", "Much of the conduction-band bottom lies on La, whose 4f levels r²SCAN misplaces, so the defect's levels are less sure than usual."]}, "run_times": {"this_property": ["Our DFT code, r²SCAN DFPT permittivity and Born charges with their ground state (32 atoms, 36 k-points, further k-points of its own for the field's response): 73 s on 16 vCPUs (AMD EPYC).", "Our DFT code, RPA@r²SCAN dielectric matrix at one q-point with its ground state (32 atoms, 2 k-points, 2,167 empty bands, 100 eV screening cutoff): 3.6 min on 16 vCPUs (Intel Xeon).", "Our DFT code, DD-RSH-CAM single point (32 atoms, 16 k-points): 5.7 min on 16 vCPUs (Intel Xeon).", "Our DFT code, r²SCAN single point (32 atoms, 16 k-points): 63 s on 4 vCPUs (AMD EPYC 7R43).", "Our DFT code, HSE06 single point (32 atoms, 16 k-points): 3.7 min on 16 vCPUs (Intel Xeon).", "Our DFT code, r²SCAN single point with band energies (32 atoms, 54 k-points, bands at 4 k-points): 17 s on 16 vCPUs (Intel Xeon).", "Our DFT code, r²SCAN DFPT Γ-point phonons, permittivity and Born charges with their ground state (32 atoms, 36 k-points, further k-points of its own for the field's response): 3.6 min on 16 vCPUs (AMD EPYC).", "pydefect, finite-size charge corrections, 20 runs: 2 to 4 s each on 4 vCPUs, summing to 59 s.", "Its runs, timed or not, include those on the perfect crystal, and the semilocal search for the defect's structures."]}}